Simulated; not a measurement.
{"material": "TaIr₃ on GaAs(110)", "family": "metallic compounds on III–V and II–VI semiconductors", "design": {"semiconductor": "GaAs", "face": "(110)", "contact": "TaIr3"}, "name": "TaIr₃ on GaAs(110)", "semiconductor": "GaAs", "semiconductor_face": "(110)", "contact": "TaIr3", "contact_structure": "relaxed from COD 1538001", "contact_space_group": "Pm-3m", "spin": "none, so any magnetic order is left out", "terminating_element": null, "segregated_element": null, "method": "Periodic cells of alternating semiconductor and contact, each with two interfaces and its own orientation of the contact, which takes the strain. The learned potential PET-MAD chose each cell's endings and arrangement. Our DFT code then relaxed all but the semiconductor's middle in r²SCAN (PAW, 480 eV). A barrier joins r²SCAN's Fermi level to the bulk's HSE06 band edges through the electrostatic potential in that middle, with spin–orbit coupling in the valence edge. It and the interface energy are means of the cell's two interfaces. The interface energy is against the bulk semiconductor and the strained contact, whose strain energy is the learned potential's, at the chemical potentials given, which are in the middle of any range that is left free, and against the pure element for any added atoms. That with no reservoir has each cell at the potentials that favour it least, of those that the two crystals allow. A relaxation has settled once its forces are under 0.12 eV/Å and the next step promises under 0.03 eV, or once they are under 0.35 eV/Å and two steps have gained under 0.03 eV.", "check_against_measurements": {"summary": "This method failed its comparison with measurements on such contacts. Against 47 published barriers of cleanly laid contacts on III–V crystals, nearly all pure metals and two on an antimony-covered face, it was 0.30 eV off (root mean square), and 0.19 eV too low on average. The difference between two contacts on one crystal was 0.22 eV off, which is worse than the 0.17 eV of predicting none, though the difference between two semiconductors under one metal did beat that. These compounds, the ordered alloys and interface energies are unchecked. So these values are this method's, and aren't known to be a real contact's.", "properties": {}}, "notes": ["arsenic's chemical potential is against its layers as r²SCAN relaxed them, which lie much further apart than in grey arsenic", "every interface is clean and at 0 K; the search lets the outer 3 to 4 Å of each crystal mix, which for a reactive metal can take up most or all of the contact, as that may be only 11 Å thick", "the search is short and can miss the lowest arrangement, and the barriers have no image lowering or band bending", "the k-mesh is shifted to leave out the zone's centre, so states at a band's very edge aren't sampled; a negative barrier means that the Fermi level lies in the band, and its size is rough", "VASP supplied the band edges' small steps from the k-mesh to the true extrema, and the spin–orbit shift"], "caution": "Some of these results are doubtful; see the notes after them.", "electron_barrier_eV": 0.66, "hole_barrier_eV": 0.57, "hse06_band_gap_eV": 1.23, "interface_energy_J_per_m2": 1.25, "interface_energy_with_no_reservoir_J_per_m2": 1.79, "values_are": "means over the cells", "cells_without_a_result": 0, "barrier_standard_error_eV": 0.09, "barrier_standard_error_is": "from the difference between a cell's two interfaces", "chemical_potentials_against_the_elements_eV": {"Ga": -0.45, "As": -0.45, "Ta": -1.5, "Ir": -0.5}, "cells": [{"contact_face": "(100)", "contact_strains_percent": [2.9, -3.0], "area_angstrom2": 90.9, "formula": "As61Ga60Ir65Ta18", "electron_barrier_eV": 0.71, "hole_barrier_eV": 0.51, "interface_energy_J_per_m2": 1.08, "rough_electron_barriers_at_the_semiconductors_upper_and_lower_faces_from_the_field_in_its_middle_eV": [0.44, 0.99], "k_mesh": [4, 2, 1], "largest_force_eV_per_angstrom": 0.109, "relaxation_settled": true, "thickest_mixed_layer_angstrom": 0.1, "contact_atoms": 83, "contact_atoms_over_3.6_angstrom_from_the_semiconductors": 47, "structure_from_the_learned_potential": {"lattice_angstrom": [[8.019, 0.0, 0.0], [0.0, 11.341, 0.0], [3.886, 1.272, 43.615]], "species": ["Ir", "Ir", "Ir", "Ir", "Ir", "Ir", "Ta", "Ta", "Ta", "Ta", "Ta", "Ta", "Ir", "Ir", "Ir", "Ir", "Ir", "Ir", "Ir", "Ir", "Ir", "Ir", "Ir", "Ir", "As", "As", "As", "As", "As", "Ga", "Ga", "Ga", "Ga", "Ga", "As", "Ga", "Ga", "As", "As", "Ga", "As", "As", "Ga", "Ga", "As", "Ga", "As", "Ga", "Ga", "Ga", "Ga", "Ga", "As", "As", "As", "As", "Ga", "As", "Ga", "As", "Ga", "As", "Ga", "As", "Ga", "As", "Ga", "As", "Ga", "As", "Ga", "As", "Ga", "As", "Ga", "As", "Ga", "As", "Ga", "As", "Ga", "As", "Ga", "As", "Ga", "As", "Ga", "As", "Ga", "As", "Ga", "As", "Ga", "As", "Ga", "As", "Ga", "As", "Ga", "As", "Ga", "As", "Ga", "As", "Ga", "As", "Ga", "As", "Ga", "As", "Ga", "As", "As", "As", "As", "As", "Ga", "Ga", "Ga", "Ga", "Ga", "Ga", "As", "As", "Ga", "Ga", "As", "As", "As", "As", "Ga", "Ga", "Ga", "Ga", "As", "As", "Ga", "Ga", "Ga", "As", "As", "As", "As", "As", "Ga", "Ir", "Ir", "Ir", "Ir", "Ir", "Ir", "Ir", "Ir", "Ir", "Ir", "Ir", "Ta", "Ta", "Ta", "Ta", "Ta", "Ir", "Ir", "Ta", "Ir", "Ir", "Ir", "Ir", "Ir", "Ir", "Ir", "Ir", "Ir", "Ir", "Ir", "Ir", "Ir", "Ir", "Ir", "Ir", "Ta", "Ta", "Ta", "Ta", "Ta", "Ta", "Ir", "Ir", "Ir", "Ir", "Ir", "Ir", "Ir", "Ir", "Ir", "Ir", "Ir", "Ir", "Ir", "Ir", "Ir", "Ir", "Ir", "Ir"], "cartesian_positions_angstrom": [[5.978, 5.582, -17.897], [2.024, 5.596, -17.88], [5.972, 9.418, -17.87], [2.014, 9.404, -17.86], [2.012, 1.82, -17.828], [5.98, 1.814, -17.828], [3.998, 7.516, -17.864], [8.013, 7.488, -17.842], [8.007, 3.71, -17.806], [3.999, 3.683, -17.809], [8.005, 11.292, -17.796], [3.994, 11.294, -17.772], [4.013, 5.636, -16.013], [8.021, 9.366, -16.011], [8.009, 5.615, -15.995], [6.002, 7.481, -15.982], [2.009, 7.492, -15.933], [8.007, 1.837, -15.918], [4.006, 9.355, -15.923], [5.99, 3.736, -15.881], [2.014, 3.742, -15.869], [1.993, 11.243, -15.848], [5.989, 11.264, -15.816], [3.998, 1.831, -15.754], [6.24, 9.287, -14.35], [1.806, 1.822, -14.286], [6.179, 1.85, -14.284], [6.263, 5.649, -14.292], [1.691, 5.62, -14.255], [3.993, 3.929, -14.208], [3.915, 7.399, -14.151], [1.65, 9.288, -14.155], [3.922, 11.166, -14.124], [5.14, 8.322, -12.191], [8.031, 4.264, -12.134], [6.161, 2.726, -11.822], [1.892, 2.735, -11.805], [3.765, 10.291, -11.849], [4.024, 3.958, -11.824], [1.416, 9.386, -11.697], [1.905, 7.269, -10.218], [5.965, 7.162, -10.169], [8.014, 5.709, -10.155], [3.927, 5.796, -10.095], [6.282, 1.221, -9.946], [0.252, 10.981, -10.076], [2.004, 1.356, -9.835], [4.12, 11.496, -9.826], [1.981, 8.441, -8.047], [6.089, 2.832, -8.045], [5.988, 8.489, -8.046], [1.986, 2.915, -7.976], [4.028, 4.287, -8.083], [8.016, 4.348, -8.062], [3.989, 9.895, -7.989], [-0.003, 9.846, -7.949], [0.0, 0.0, -6.015], [6.015, 7.088, -6.015], [0.0, 5.671, -6.015], [6.015, 1.418, -6.015], [4.01, 0.0, -6.015], [2.005, 7.088, -6.015], [4.01, 5.671, -6.015], [2.005, 1.418, -6.015], [2.005, 2.835, -4.01], [0.0, 9.924, -4.01], [2.005, 8.506, -4.01], [0.0, 4.253, -4.01], [6.015, 2.835, -4.01], [4.01, 9.924, -4.01], [6.015, 8.506, -4.01], [4.01, 4.253, -4.01], [4.01, 5.671, -2.005], [2.005, 1.418, -2.005], [4.01, 11.341, -2.005], [2.005, 7.088, -2.005], [8.019, 5.671, -2.005], [6.015, 1.418, -2.005], [8.019, 11.341, -2.005], [6.015, 7.088, -2.005], [6.015, 8.506, 0.0], [4.01, 4.253, 0.0], [6.015, 2.835, 0.0], [4.01, 9.924, 0.0], [2.005, 8.506, 0.0], [0.0, 4.253, 0.0], [2.005, 2.835, 0.0], [0.0, 9.924, 0.0], [0.0, 0.0, 2.005], [6.015, 7.088, 2.005], [0.0, 5.671, 2.005], [6.015, 1.418, 2.005], [4.01, 0.0, 2.005], [2.005, 7.088, 2.005], [4.01, 5.671, 2.005], [2.005, 1.418, 2.005], [2.005, 2.835, 4.01], [0.0, 9.924, 4.01], [2.005, 8.506, 4.01], [0.0, 4.253, 4.01], [6.015, 2.835, 4.01], [4.01, 9.924, 4.01], [6.015, 8.506, 4.01], [4.01, 4.253, 4.01], [4.01, 5.671, 6.015], [2.005, 1.418, 6.015], [4.01, 0.0, 6.015], [2.005, 7.088, 6.015], [0.0, 5.671, 6.015], [6.015, 1.418, 6.015], [0.0, 0.0, 6.015], [6.015, 7.088, 6.015], [4.028, 4.204, 7.999], [8.007, 4.207, 8.005], [4.0, 9.958, 8.044], [8.012, 9.958, 8.042], [1.999, 8.561, 7.97], [6.003, 8.559, 7.983], [2.008, 2.796, 8.049], [6.016, 2.761, 8.062], [4.034, 5.755, 9.867], [7.984, 5.756, 9.88], [2.008, 7.06, 9.898], [6.015, 7.166, 9.994], [0.027, 11.291, 10.122], [3.99, 11.203, 10.179], [2.019, 1.367, 10.096], [5.993, 1.323, 10.12], [3.952, 4.393, 11.874], [7.952, 4.375, 11.873], [1.948, 2.998, 11.906], [5.944, 2.98, 11.909], [2.102, 8.352, 11.925], [5.955, 8.503, 12.073], [0.139, 9.808, 12.117], [3.939, 9.921, 12.288], [1.372, 10.611, 14.189], [7.912, 5.026, 14.201], [3.891, 5.024, 14.213], [1.908, 7.199, 14.329], [5.893, 7.17, 14.332], [6.228, 10.694, 14.379], [1.896, 2.778, 14.417], [5.886, 2.813, 14.419], [3.865, 10.643, 15.773], [5.903, 4.98, 15.816], [1.867, 4.982, 15.818], [7.892, 6.947, 15.877], [7.892, 3.027, 15.903], [3.88, 6.917, 15.909], [3.881, 3.057, 15.932], [1.93, 1.019, 15.991], [1.92, 8.908, 16.026], [5.823, 8.868, 16.029], [5.818, 1.104, 16.064], [7.864, 10.652, 16.199], [7.896, 4.989, 17.825], [3.874, 4.989, 17.836], [7.879, 8.732, 17.921], [7.886, 1.233, 17.926], [3.88, 8.785, 17.933], [1.883, 6.866, 17.872], [1.883, 3.094, 17.873], [3.868, 1.178, 17.94], [5.876, 6.846, 17.889], [5.876, 3.133, 17.906], [5.879, 10.65, 18.051], [1.854, 10.648, 18.071], [3.877, 3.094, 19.856], [3.879, 10.655, 19.932], [3.878, 6.874, 19.852], [7.889, 3.12, 19.875], [7.885, 10.655, 19.92], [7.89, 6.849, 19.875], [5.881, 1.235, 19.901], [5.882, 8.739, 19.911], [5.877, 4.988, 19.869], [1.872, 1.235, 19.909], [1.873, 8.737, 19.913], [1.879, 4.984, 19.834], [3.875, 1.221, 21.867], [3.874, 8.754, 21.86], [3.877, 4.983, 21.844], [7.884, 1.219, 21.847], [7.886, 8.758, 21.85], [7.883, 4.981, 21.838], [5.875, 3.109, 21.845], [5.88, 10.66, 21.856], [5.877, 6.857, 21.841], [1.872, 3.115, 21.84], [1.868, 10.66, 21.855], [1.872, 6.85, 21.838], [3.878, 3.1, 23.808], [3.875, 10.663, 23.801], [3.878, 6.862, 23.791], [7.886, 3.091, 23.797], [7.887, 10.675, 23.789], [7.886, 6.86, 23.779], [5.882, 1.212, 23.805], [5.882, 8.768, 23.788], [5.882, 4.979, 23.812], [1.869, 1.217, 23.796], [1.869, 8.767, 23.79], [1.871, 4.972, 23.803]]}, "structure_relaxed_in_r2scan": {"lattice_angstrom": [[8.019, 0.0, 0.0], [0.0, 11.341, 0.0], [3.891, 1.27, 43.587]], "species": ["Ir", "Ir", "Ir", "Ir", "Ir", "Ir", "Ta", "Ta", "Ta", "Ta", "Ta", "Ta", "Ir", "Ir", "Ir", "Ir", "Ir", "Ir", "Ir", "Ir", "Ir", "Ir", "Ir", "Ir", "As", "As", "As", "As", "As", "Ga", "Ga", "Ga", "Ga", "Ga", "As", "Ga", "Ga", "As", "As", "Ga", "As", "As", "Ga", "Ga", "As", "Ga", "As", "Ga", "Ga", "Ga", "Ga", "Ga", "As", "As", "As", "As", "Ga", "As", "Ga", "As", "Ga", "As", "Ga", "As", "Ga", "As", "Ga", "As", "Ga", "As", "Ga", "As", "Ga", "As", "Ga", "As", "Ga", "As", "Ga", "As", "Ga", "As", "Ga", "As", "Ga", "As", "Ga", "As", "Ga", "As", "Ga", "As", "Ga", "As", "Ga", "As", "Ga", "As", "Ga", "As", "Ga", "As", "Ga", "As", "Ga", "As", "Ga", "As", "Ga", "As", "Ga", "As", "As", "As", "As", "As", "Ga", "Ga", "Ga", "Ga", "Ga", "Ga", "As", "As", "Ga", "Ga", "As", "As", "As", "As", "Ga", "Ga", "Ga", "Ga", "As", "As", "Ga", "Ga", "Ga", "As", "As", "As", "As", "As", "Ga", "Ir", "Ir", "Ir", "Ir", "Ir", "Ir", "Ir", "Ir", "Ir", "Ir", "Ir", "Ta", "Ta", "Ta", "Ta", "Ta", "Ir", "Ir", "Ta", "Ir", "Ir", "Ir", "Ir", "Ir", "Ir", "Ir", "Ir", "Ir", "Ir", "Ir", "Ir", "Ir", "Ir", "Ir", "Ir", "Ta", "Ta", "Ta", "Ta", "Ta", "Ta", "Ir", "Ir", "Ir", "Ir", "Ir", "Ir", "Ir", "Ir", "Ir", "Ir", "Ir", "Ir", "Ir", "Ir", "Ir", "Ir", "Ir", "Ir"], "cartesian_positions_angstrom": [[5.984, 5.584, -17.894], [2.014, 5.592, -17.882], [5.972, 9.419, -17.884], [2.01, 9.408, -17.862], [2.012, 1.823, -17.822], [5.98, 1.816, -17.826], [3.988, 7.516, -17.853], [8.018, 7.497, -17.835], [8.004, 3.706, -17.808], [3.998, 3.695, -17.798], [8.008, 11.291, -17.793], [3.989, 11.284, -17.777], [4.007, 5.643, -16.016], [7.992, 9.379, -16.045], [8.003, 5.61, -16.02], [6.004, 7.49, -16.011], [1.992, 7.488, -15.946], [8.003, 1.835, -15.943], [4.014, 9.359, -15.953], [5.996, 3.735, -15.888], [2.0, 3.741, -15.873], [1.993, 11.252, -15.856], [5.984, 11.268, -15.839], [3.99, 1.832, -15.798], [6.245, 9.285, -14.35], [1.793, 1.822, -14.277], [6.177, 1.844, -14.284], [6.241, 5.673, -14.318], [1.664, 5.643, -14.259], [3.985, 3.931, -14.219], [3.878, 7.441, -14.149], [1.52, 9.25, -14.15], [3.893, 11.114, -14.136], [5.043, 8.267, -12.153], [8.028, 4.27, -12.109], [6.171, 2.733, -11.8], [1.876, 2.745, -11.777], [3.799, 10.327, -11.831], [4.022, 3.933, -11.838], [1.454, 9.378, -11.705], [1.922, 7.263, -10.216], [5.974, 7.156, -10.146], [8.02, 5.711, -10.145], [3.932, 5.775, -10.089], [6.304, 1.226, -9.929], [0.266, 10.968, -10.097], [2.002, 1.357, -9.818], [4.134, 11.528, -9.805], [1.992, 8.443, -8.049], [6.097, 2.841, -8.044], [5.993, 8.492, -8.042], [1.986, 2.924, -7.971], [4.034, 4.28, -8.075], [8.021, 4.356, -8.052], [3.994, 9.896, -7.985], [0.003, 9.849, -7.947], [0.0, 0.0, -6.015], [6.015, 7.088, -6.015], [0.0, 5.671, -6.015], [6.015, 1.418, -6.015], [4.01, 0.0, -6.015], [2.005, 7.088, -6.015], [4.01, 5.671, -6.015], [2.005, 1.418, -6.015], [2.005, 2.835, -4.01], [0.0, 9.924, -4.01], [2.005, 8.506, -4.01], [0.0, 4.253, -4.01], [6.015, 2.835, -4.01], [4.01, 9.924, -4.01], [6.015, 8.506, -4.01], [4.01, 4.253, -4.01], [4.01, 5.671, -2.005], [2.005, 1.418, -2.005], [4.01, 11.341, -2.005], [2.005, 7.088, -2.005], [8.019, 5.671, -2.005], [6.015, 1.418, -2.005], [8.019, 11.341, -2.005], [6.015, 7.088, -2.005], [6.015, 8.506, 0.0], [4.01, 4.253, 0.0], [6.015, 2.835, 0.0], [4.01, 9.924, 0.0], [2.005, 8.506, 0.0], [0.0, 4.253, 0.0], [2.005, 2.835, 0.0], [0.0, 9.924, 0.0], [0.0, 0.0, 2.005], [6.015, 7.088, 2.005], [0.0, 5.671, 2.005], [6.015, 1.418, 2.005], [4.01, 0.0, 2.005], [2.005, 7.088, 2.005], [4.01, 5.671, 2.005], [2.005, 1.418, 2.005], [2.005, 2.835, 4.01], [0.0, 9.924, 4.01], [2.005, 8.506, 4.01], [0.0, 4.253, 4.01], [6.015, 2.835, 4.01], [4.01, 9.924, 4.01], [6.015, 8.506, 4.01], [4.01, 4.253, 4.01], [4.01, 5.671, 6.015], [2.005, 1.418, 6.015], [4.01, 0.0, 6.015], [2.005, 7.088, 6.015], [0.0, 5.671, 6.015], [6.015, 1.418, 6.015], [0.0, 0.0, 6.015], [6.015, 7.088, 6.015], [4.031, 4.197, 7.999], [8.007, 4.202, 8.007], [4.002, 9.965, 8.036], [8.013, 9.966, 8.043], [2.0, 8.565, 7.969], [6.006, 8.563, 7.982], [2.008, 2.794, 8.058], [6.018, 2.754, 8.07], [4.041, 5.749, 9.865], [7.984, 5.75, 9.883], [2.01, 7.046, 9.876], [6.018, 7.163, 9.984], [0.03, 11.285, 10.139], [3.99, 11.198, 10.18], [2.022, 1.372, 10.108], [5.993, 1.326, 10.132], [3.945, 4.406, 11.882], [7.94, 4.39, 11.889], [1.94, 3.019, 11.914], [5.936, 2.99, 11.923], [2.12, 8.33, 11.897], [5.979, 8.514, 12.05], [0.165, 9.785, 12.104], [3.949, 9.908, 12.271], [1.341, 10.622, 14.245], [7.91, 5.036, 14.223], [3.89, 5.029, 14.224], [1.912, 7.213, 14.318], [5.883, 7.188, 14.331], [6.182, 10.727, 14.435], [1.902, 2.781, 14.411], [5.884, 2.807, 14.429], [3.867, 10.65, 15.849], [5.908, 4.988, 15.793], [1.868, 4.987, 15.793], [7.889, 6.95, 15.919], [7.894, 3.034, 15.946], [3.884, 6.921, 15.908], [3.883, 3.067, 15.94], [1.921, 1.058, 16.007], [1.907, 8.879, 16.031], [5.828, 8.856, 16.046], [5.83, 1.137, 16.103], [7.849, 10.661, 16.207], [7.892, 4.991, 17.851], [3.874, 4.992, 17.849], [7.885, 8.756, 17.918], [7.89, 1.217, 17.935], [3.874, 8.768, 17.943], [1.883, 6.858, 17.871], [1.884, 3.105, 17.875], [3.868, 1.202, 17.953], [5.879, 6.847, 17.88], [5.878, 3.145, 17.903], [5.857, 10.653, 18.042], [1.862, 10.654, 18.052], [3.876, 3.106, 19.852], [3.874, 10.658, 19.915], [3.877, 6.868, 19.851], [7.883, 3.13, 19.885], [7.881, 10.655, 19.923], [7.883, 6.846, 19.884], [5.884, 1.233, 19.893], [5.884, 8.74, 19.9], [5.873, 4.992, 19.861], [1.866, 1.232, 19.893], [1.868, 8.74, 19.894], [1.871, 4.987, 19.83], [3.875, 1.219, 21.842], [3.874, 8.762, 21.841], [3.876, 4.982, 21.843], [7.885, 1.224, 21.838], [7.886, 8.757, 21.843], [7.886, 4.982, 21.836], [5.878, 3.11, 21.834], [5.886, 10.663, 21.839], [5.88, 6.86, 21.831], [1.873, 3.113, 21.825], [1.862, 10.662, 21.839], [1.873, 6.857, 21.823], [3.875, 3.098, 23.776], [3.874, 10.668, 23.766], [3.875, 6.866, 23.752], [7.885, 3.095, 23.789], [7.883, 10.677, 23.768], [7.887, 6.862, 23.769], [5.879, 1.214, 23.785], [5.881, 8.77, 23.772], [5.881, 4.977, 23.786], [1.874, 1.221, 23.774], [1.871, 8.766, 23.769], [1.867, 4.972, 23.78]]}}, {"contact_face": "(110)", "contact_strains_percent": [2.9, 2.9], "area_angstrom2": 45.5, "formula": "As27Ga26Ir35Ta10", "electron_barrier_eV": 0.68, "hole_barrier_eV": 0.54, "interface_energy_J_per_m2": 1.27, "k_mesh": [4, 4, 1], "largest_force_eV_per_angstrom": 0.079, "relaxation_settled": true, "thickest_mixed_layer_angstrom": 0.0, "contact_atoms": 45, "contact_atoms_over_3.6_angstrom_from_the_semiconductors": 30, "structure_from_the_learned_potential": {"lattice_angstrom": [[4.01, 5.671, 0.0], [-4.01, 5.671, 0.0], [-0.004, -0.041, 41.4]], "species": ["Ir", "Ir", "Ir", "Ir", "Ta", "Ir", "Ir", "Ta", "Ir", "Ir", "Ir", "Ir", "Ga", "Ga", "As", "As", "As", "As", "As", "Ga", "Ga", "Ga", "Ga", "As", "As", "Ga", "As", "Ga", "As", "Ga", "As", "Ga", "As", "Ga", "As", "Ga", "As", "Ga", "As", "Ga", "As", "Ga", "As", "Ga", "As", "Ga", "As", "Ga", "As", "Ga", "As", "Ga", "As", "As", "As", "Ga", "Ga", "Ga", "Ga", "As", "As", "As", "As", "Ir", "Ga", "Ga", "Ir", "Ir", "Ir", "Ir", "Ta", "Ta", "Ir", "Ir", "Ir", "Ir", "Ir", "Ir", "Ir", "Ir", "Ta", "Ta", "Ir", "Ir", "Ir", "Ir", "Ir", "Ir", "Ta", "Ta", "Ir", "Ir", "Ir", "Ir", "Ir", "Ir", "Ta", "Ta"], "cartesian_positions_angstrom": [[0.002, 6.045, -16.564], [0.002, 0.375, -16.563], [-0.001, 3.214, -16.553], [0.004, 8.884, -16.553], [-2.005, 4.637, -15.316], [2.007, 7.448, -15.26], [-2.002, 7.48, -15.258], [2.004, 4.631, -15.18], [-0.023, 6.053, -13.843], [0.029, 0.384, -13.844], [-0.032, 3.194, -13.809], [0.038, 8.864, -13.809], [-2.004, 7.58, -12.677], [2.005, 7.364, -12.666], [-2.006, 4.598, -12.647], [0.774, 4.632, -12.013], [-0.769, 10.304, -12.015], [-2.0, 7.06, -10.143], [2.01, 7.194, -10.077], [0.052, 5.741, -9.862], [-0.043, 11.41, -9.862], [-2.003, 8.45, -8.075], [2.008, 8.535, -8.025], [0.023, 4.222, -7.984], [-0.019, 9.892, -7.984], [0.0, 0.0, -6.015], [-2.005, 7.088, -6.015], [0.0, 5.671, -6.015], [2.005, 7.088, -6.015], [2.005, 2.835, -4.01], [0.0, 9.924, -4.01], [-2.005, 2.835, -4.01], [0.0, 4.253, -4.01], [-4.01, 5.671, -2.005], [-2.005, 7.088, -2.005], [0.0, 5.671, -2.005], [2.005, 7.088, -2.005], [2.005, 2.835, 0.0], [0.0, 9.924, 0.0], [-2.005, 2.835, 0.0], [0.0, 4.253, 0.0], [0.0, 0.0, 2.005], [-2.005, 7.088, 2.005], [0.0, 5.671, 2.005], [2.005, 7.088, 2.005], [-2.005, 8.506, 4.01], [0.0, 9.924, 4.01], [-2.005, 2.835, 4.01], [0.0, 4.253, 4.01], [0.0, 0.0, 6.015], [-2.005, 7.088, 6.015], [0.0, 5.671, 6.015], [2.005, 7.088, 6.015], [-0.013, 9.881, 7.974], [0.009, 4.211, 7.975], [2.003, 8.504, 8.046], [-2.007, 8.463, 8.071], [0.031, 5.744, 9.836], [-0.033, 11.411, 9.836], [2.005, 7.165, 10.122], [-2.006, 7.084, 10.153], [0.372, 4.577, 12.041], [-0.369, 10.248, 12.041], [-2.004, 4.588, 12.703], [2.004, 7.552, 12.698], [-2.004, 7.376, 12.734], [0.045, 3.12, 13.899], [-0.047, 8.788, 13.898], [-0.056, 0.381, 13.912], [0.052, 6.049, 13.914], [2.002, 4.592, 15.257], [-2.01, 4.595, 15.268], [2.003, 7.417, 15.342], [-2.006, 7.429, 15.35], [-0.006, 8.851, 16.636], [0.003, 3.18, 16.636], [-0.008, 0.325, 16.64], [0.006, 5.996, 16.64], [-2.006, 4.588, 18.014], [2.003, 4.588, 17.98], [2.001, 7.434, 18.008], [-2.008, 7.419, 18.011], [0.003, 3.171, 19.372], [-0.007, 8.842, 19.371], [-0.008, 0.333, 19.375], [0.004, 6.003, 19.375], [2.003, 7.424, 20.737], [-2.006, 7.422, 20.738], [2.002, 4.588, 20.737], [-2.008, 4.589, 20.718], [-0.007, 0.333, 22.099], [0.002, 6.004, 22.099], [-0.006, 8.841, 22.104], [0.002, 3.17, 22.104], [2.003, 4.588, 23.517], [-2.007, 4.589, 23.44], [-2.008, 7.429, 23.455], [2.001, 7.425, 23.454]]}, "structure_relaxed_in_r2scan": {"lattice_angstrom": [[4.01, 5.671, 0.0], [-4.01, 5.671, 0.0], [-0.008, -0.028, 41.331]], "species": ["Ir", "Ir", "Ir", "Ir", "Ta", "Ir", "Ir", "Ta", "Ir", "Ir", "Ir", "Ir", "Ga", "Ga", "As", "As", "As", "As", "As", "Ga", "Ga", "Ga", "Ga", "As", "As", "Ga", "As", "Ga", "As", "Ga", "As", "Ga", "As", "Ga", "As", "Ga", "As", "Ga", "As", "Ga", "As", "Ga", "As", "Ga", "As", "Ga", "As", "Ga", "As", "Ga", "As", "Ga", "As", "As", "As", "Ga", "Ga", "Ga", "Ga", "As", "As", "As", "As", "Ir", "Ga", "Ga", "Ir", "Ir", "Ir", "Ir", "Ta", "Ta", "Ir", "Ir", "Ir", "Ir", "Ir", "Ir", "Ir", "Ir", "Ta", "Ta", "Ir", "Ir", "Ir", "Ir", "Ir", "Ir", "Ta", "Ta", "Ir", "Ir", "Ir", "Ir", "Ir", "Ir", "Ta", "Ta"], "cartesian_positions_angstrom": [[0.009, 6.003, -16.53], [0.001, 0.332, -16.53], [0.008, 3.233, -16.519], [0.001, 8.904, -16.519], [-2.0, 4.626, -15.309], [2.01, 7.406, -15.232], [-2.0, 7.49, -15.239], [2.009, 4.62, -15.179], [-0.041, 6.037, -13.813], [0.051, 0.366, -13.813], [-0.053, 3.184, -13.782], [0.063, 8.855, -13.782], [-2.0, 7.566, -12.671], [2.01, 7.365, -12.654], [-2.0, 4.583, -12.598], [0.77, 4.624, -11.993], [-0.761, 10.294, -11.993], [-2.0, 7.084, -10.134], [2.009, 7.193, -10.075], [0.035, 5.739, -9.873], [-0.026, 11.409, -9.874], [-2.002, 8.47, -8.072], [2.008, 8.534, -8.022], [0.017, 4.232, -7.978], [-0.012, 9.903, -7.978], [0.0, 0.0, -6.015], [-2.005, 7.088, -6.015], [0.0, 5.671, -6.015], [2.005, 7.088, -6.015], [2.005, 2.835, -4.01], [0.0, 9.924, -4.01], [-2.005, 2.835, -4.01], [0.0, 4.253, -4.01], [-4.01, 5.671, -2.005], [-2.005, 7.088, -2.005], [0.0, 5.671, -2.005], [2.005, 7.088, -2.005], [2.005, 2.835, 0.0], [0.0, 9.924, 0.0], [-2.005, 2.835, 0.0], [0.0, 4.253, 0.0], [0.0, 0.0, 2.005], [-2.005, 7.088, 2.005], [0.0, 5.671, 2.005], [2.005, 7.088, 2.005], [-2.005, 8.506, 4.01], [0.0, 9.924, 4.01], [-2.005, 2.835, 4.01], [0.0, 4.253, 4.01], [0.0, 0.0, 6.015], [-2.005, 7.088, 6.015], [0.0, 5.671, 6.015], [2.005, 7.088, 6.015], [-0.015, 9.883, 7.973], [0.013, 4.212, 7.973], [2.004, 8.507, 8.035], [-2.006, 8.451, 8.07], [0.042, 5.751, 9.83], [-0.045, 11.422, 9.83], [2.004, 7.18, 10.099], [-2.006, 7.079, 10.15], [0.349, 4.591, 12.061], [-0.354, 10.262, 12.061], [-2.007, 4.595, 12.758], [2.002, 7.556, 12.696], [-2.007, 7.35, 12.736], [0.01, 3.131, 13.93], [-0.016, 8.802, 13.93], [-0.025, 0.385, 13.937], [0.019, 6.056, 13.937], [2.002, 4.598, 15.283], [-2.008, 4.604, 15.316], [2.002, 7.409, 15.335], [-2.008, 7.449, 15.342], [-0.018, 8.865, 16.646], [0.012, 3.194, 16.646], [-0.016, 0.321, 16.652], [0.01, 5.992, 16.652], [-2.008, 4.591, 18.024], [2.002, 4.594, 17.985], [2.002, 7.435, 17.994], [-2.008, 7.422, 18.0], [-0.006, 3.17, 19.362], [0.0, 8.84, 19.362], [-0.003, 0.338, 19.362], [-0.003, 6.008, 19.362], [2.002, 7.428, 20.722], [-2.008, 7.424, 20.724], [2.002, 4.589, 20.721], [-2.008, 4.591, 20.704], [-0.008, 0.344, 22.087], [0.002, 6.014, 22.087], [-0.006, 8.835, 22.088], [0.001, 3.165, 22.088], [2.002, 4.591, 23.467], [-2.008, 4.588, 23.404], [-2.008, 7.423, 23.438], [2.002, 7.431, 23.439]]}}, {"contact_face": "(100)", "contact_strains_percent": [2.9, -3.0], "area_angstrom2": 91.0, "formula": "As56Ga56Ir66Ta18", "electron_barrier_eV": 0.48, "hole_barrier_eV": 0.74, "interface_energy_J_per_m2": 1.12, "k_mesh": [6, 2, 1], "largest_force_eV_per_angstrom": 0.066, "relaxation_settled": true, "thickest_mixed_layer_angstrom": 0.0, "contact_atoms": 84, "contact_atoms_over_3.6_angstrom_from_the_semiconductors": 48, "structure_from_the_learned_potential": {"lattice_angstrom": [[0.0, 5.671, 0.0], [-16.039, 0.0, 0.0], [-2.014, 0.012, 41.71]], "species": ["Ir", "Ir", "Ir", "Ir", "Ir", "Ta", "Ta", "Ta", "Ir", "Ta", "Ta", "Ta", "Ir", "Ir", "Ir", "Ir", "Ir", "Ir", "Ir", "Ir", "Ir", "Ir", "Ir", "Ir", "As", "As", "Ga", "Ga", "Ga", "Ga", "As", "As", "As", "As", "As", "Ga", "Ga", "As", "Ga", "Ga", "Ga", "Ga", "Ga", "As", "As", "Ga", "As", "As", "Ga", "As", "Ga", "As", "Ga", "As", "Ga", "As", "Ga", "As", "Ga", "As", "Ga", "As", "Ga", "As", "Ga", "As", "Ga", "As", "Ga", "As", "Ga", "As", "Ga", "As", "Ga", "As", "Ga", "As", "Ga", "As", "Ga", "As", "Ga", "As", "Ga", "As", "Ga", "As", "Ga", "As", "Ga", "As", "Ga", "As", "Ga", "As", "Ga", "As", "Ga", "As", "Ga", "As", "Ga", "As", "As", "As", "As", "As", "Ga", "Ga", "Ga", "Ga", "Ga", "As", "As", "Ga", "Ga", "Ga", "As", "As", "Ga", "Ga", "As", "As", "As", "As", "Ga", "Ga", "As", "As", "Ga", "Ga", "Ga", "Ga", "As", "As", "Ir", "Ir", "Ir", "Ir", "Ir", "Ir", "Ir", "Ir", "Ir", "Ir", "Ir", "Ir", "Ta", "Ta", "Ta", "Ir", "Ta", "Ta", "Ta", "Ir", "Ir", "Ir", "Ir", "Ir", "Ir", "Ir", "Ir", "Ir", "Ir", "Ir", "Ir", "Ir", "Ir", "Ir", "Ir", "Ir", "Ta", "Ta", "Ta", "Ta", "Ta", "Ta", "Ir", "Ir", "Ir", "Ir", "Ir", "Ir", "Ir", "Ir", "Ir", "Ir", "Ir", "Ir", "Ir", "Ir", "Ir", "Ir", "Ir", "Ir"], "cartesian_positions_angstrom": [[-15.39, 4.79, -16.011], [-4.652, 4.79, -16.012], [-2.002, 1.977, -16.026], [-7.363, 1.963, -15.912], [-12.679, 1.962, -15.912], [-7.34, 4.791, -15.918], [-12.705, 4.791, -15.918], [-2.003, 4.8, -15.954], [-10.022, 4.784, -15.842], [-4.665, 1.959, -15.916], [-15.38, 1.959, -15.916], [-10.021, 1.954, -15.822], [-14.074, 0.507, -14.089], [-5.968, 0.506, -14.092], [-14.074, 3.401, -14.086], [-5.968, 3.403, -14.084], [-3.309, 0.561, -14.097], [-0.694, 0.56, -14.101], [-3.314, 3.37, -14.087], [-0.69, 3.37, -14.083], [-11.412, 0.527, -13.921], [-8.629, 0.525, -13.918], [-11.419, 3.36, -13.902], [-8.624, 3.364, -13.903], [-15.5, 4.796, -12.517], [-4.544, 4.795, -12.517], [-2.003, 2.017, -12.42], [-7.01, 1.965, -12.381], [-13.038, 1.966, -12.378], [-10.022, 1.95, -12.294], [-8.805, 4.775, -11.952], [-11.23, 4.774, -11.953], [-6.109, 1.478, -10.103], [-13.931, 1.476, -10.101], [-2.0, 1.292, -10.104], [-4.122, 5.641, -10.16], [-15.921, 5.639, -10.157], [-10.02, 1.502, -9.862], [-8.042, 5.729, -9.784], [-11.998, 5.727, -9.786], [-2.004, 2.8, -8.094], [-5.997, 2.819, -8.029], [-14.047, 2.819, -8.029], [-4.018, 4.248, -8.099], [-16.027, 4.246, -8.098], [-10.022, 2.915, -7.915], [-12.05, 4.215, -7.936], [-7.994, 4.215, -7.937], [-12.029, 0.0, -6.015], [-14.034, 1.418, -6.015], [-8.019, 0.0, -6.015], [-10.024, 1.418, -6.015], [-4.01, 0.0, -6.015], [-6.015, 1.418, -6.015], [0.0, 0.0, -6.015], [-2.005, 1.418, -6.015], [-10.024, 2.835, -4.01], [-12.029, 4.253, -4.01], [-6.015, 2.835, -4.01], [-8.019, 4.253, -4.01], [-2.005, 2.835, -4.01], [-4.01, 4.253, -4.01], [-14.034, 2.835, -4.01], [0.0, 4.253, -4.01], [-8.019, 0.0, -2.005], [-10.024, 1.418, -2.005], [-4.01, 0.0, -2.005], [-6.015, 1.418, -2.005], [0.0, 0.0, -2.005], [-2.005, 1.418, -2.005], [-12.029, 0.0, -2.005], [-14.034, 1.418, -2.005], [-6.015, 2.835, 0.0], [-8.019, 4.253, 0.0], [-2.005, 2.835, 0.0], [-4.01, 4.253, 0.0], [-14.034, 2.835, 0.0], [0.0, 4.253, 0.0], [-10.024, 2.835, 0.0], [-12.029, 4.253, 0.0], [-4.01, 0.0, 2.005], [-6.015, 1.418, 2.005], [0.0, 0.0, 2.005], [-2.005, 1.418, 2.005], [-12.029, 0.0, 2.005], [-14.034, 1.418, 2.005], [-8.019, 0.0, 2.005], [-10.024, 1.418, 2.005], [-2.005, 2.835, 4.01], [-4.01, 4.253, 4.01], [-14.034, 2.835, 4.01], [0.0, 4.253, 4.01], [-10.024, 2.835, 4.01], [-12.029, 4.253, 4.01], [-6.015, 2.835, 4.01], [-8.019, 4.253, 4.01], [0.0, 0.0, 6.015], [-2.005, 1.418, 6.015], [-12.029, 0.0, 6.015], [-14.034, 1.418, 6.015], [-8.019, 0.0, 6.015], [-10.024, 1.418, 6.015], [-4.01, 0.0, 6.015], [-6.015, 1.418, 6.015], [-4.011, 4.236, 7.983], [-16.004, 4.249, 8.031], [-8.057, 4.25, 8.032], [-12.031, 4.264, 8.077], [-6.047, 2.872, 7.959], [-1.975, 2.872, 7.958], [-10.05, 2.806, 8.063], [-14.012, 2.805, 8.063], [-4.013, 5.753, 9.88], [-1.99, 1.401, 9.898], [-6.034, 1.403, 9.9], [-8.019, 5.664, 10.036], [-0.006, 5.66, 10.036], [-12.032, 5.635, 10.142], [-10.014, 1.4, 10.135], [-14.05, 1.398, 10.135], [-2.043, 2.886, 11.769], [-5.979, 2.891, 11.769], [-4.008, 4.349, 11.848], [-7.91, 4.31, 12.102], [-0.113, 4.308, 12.104], [-12.03, 4.112, 12.127], [-9.901, 2.807, 12.176], [-14.161, 2.806, 12.177], [-2.803, 1.948, 13.948], [-5.228, 1.947, 13.948], [-4.013, 4.794, 14.282], [-7.035, 4.806, 14.376], [-0.994, 4.806, 14.378], [-12.031, 4.855, 14.43], [-14.576, 1.964, 14.525], [-9.489, 1.964, 14.525], [-2.614, 0.532, 15.898], [-5.413, 0.53, 15.899], [-2.62, 3.369, 15.915], [-5.405, 3.371, 15.915], [-13.344, 0.541, 16.089], [-10.722, 0.542, 16.089], [-16.0, 0.574, 16.086], [-10.724, 3.401, 16.104], [-13.339, 3.403, 16.105], [-8.066, 0.572, 16.086], [-15.999, 3.348, 16.092], [-8.065, 3.349, 16.093], [-4.014, 4.798, 17.82], [-14.697, 4.803, 17.921], [-9.372, 4.803, 17.921], [-4.014, 1.955, 17.839], [-12.034, 1.972, 17.961], [-6.696, 1.963, 17.921], [-1.334, 1.963, 17.921], [-1.358, 4.804, 17.915], [-6.669, 4.805, 17.915], [-12.034, 4.819, 18.033], [-14.685, 1.962, 18.016], [-9.382, 1.962, 18.017], [-13.37, 0.552, 19.958], [-10.697, 3.39, 19.956], [-2.685, 0.547, 19.866], [-0.004, 3.389, 19.909], [-8.026, 0.551, 19.912], [-5.343, 3.388, 19.864], [-16.041, 0.55, 19.913], [-13.369, 3.388, 19.957], [-5.342, 0.546, 19.867], [-2.684, 3.386, 19.865], [-10.696, 0.551, 19.96], [-8.023, 3.388, 19.91], [-14.705, 4.806, 21.884], [-12.035, 1.97, 21.886], [-4.015, 4.805, 21.826], [-1.345, 1.971, 21.829], [-9.363, 4.806, 21.884], [-6.685, 1.972, 21.829], [-14.708, 1.969, 21.886], [-12.035, 4.802, 21.902], [-4.015, 1.967, 21.813], [-1.343, 4.805, 21.828], [-9.362, 1.969, 21.886], [-6.687, 4.805, 21.828], [-13.364, 0.554, 23.847], [-10.704, 3.384, 23.845], [-2.679, 0.556, 23.757], [-0.008, 3.388, 23.799], [-8.023, 0.555, 23.802], [-5.35, 3.39, 23.754], [-16.044, 0.554, 23.804], [-13.363, 3.383, 23.847], [-5.35, 0.555, 23.759], [-2.678, 3.388, 23.756], [-10.704, 0.552, 23.848], [-8.021, 3.387, 23.801]]}, "structure_relaxed_in_r2scan": {"lattice_angstrom": [[0.0, 5.671, 0.0], [-16.039, 0.0, 0.0], [-2.01, 0.01, 41.65]], "species": ["Ir", "Ir", "Ir", "Ir", "Ir", "Ta", "Ta", "Ta", "Ir", "Ta", "Ta", "Ta", "Ir", "Ir", "Ir", "Ir", "Ir", "Ir", "Ir", "Ir", "Ir", "Ir", "Ir", "Ir", "As", "As", "Ga", "Ga", "Ga", "Ga", "As", "As", "As", "As", "As", "Ga", "Ga", "As", "Ga", "Ga", "Ga", "Ga", "Ga", "As", "As", "Ga", "As", "As", "Ga", "As", "Ga", "As", "Ga", "As", "Ga", "As", "Ga", "As", "Ga", "As", "Ga", "As", "Ga", "As", "Ga", "As", "Ga", "As", "Ga", "As", "Ga", "As", "Ga", "As", "Ga", "As", "Ga", "As", "Ga", "As", "Ga", "As", "Ga", "As", "Ga", "As", "Ga", "As", "Ga", "As", "Ga", "As", "Ga", "As", "Ga", "As", "Ga", "As", "Ga", "As", "Ga", "As", "Ga", "As", "As", "As", "As", "As", "Ga", "Ga", "Ga", "Ga", "Ga", "As", "As", "Ga", "Ga", "Ga", "As", "As", "Ga", "Ga", "As", "As", "As", "As", "Ga", "Ga", "As", "As", "Ga", "Ga", "Ga", "Ga", "As", "As", "Ir", "Ir", "Ir", "Ir", "Ir", "Ir", "Ir", "Ir", "Ir", "Ir", "Ir", "Ir", "Ta", "Ta", "Ta", "Ir", "Ta", "Ta", "Ta", "Ir", "Ir", "Ir", "Ir", "Ir", "Ir", "Ir", "Ir", "Ir", "Ir", "Ir", "Ir", "Ir", "Ir", "Ir", "Ir", "Ir", "Ta", "Ta", "Ta", "Ta", "Ta", "Ta", "Ir", "Ir", "Ir", "Ir", "Ir", "Ir", "Ir", "Ir", "Ir", "Ir", "Ir", "Ir", "Ir", "Ir", "Ir", "Ir", "Ir", "Ir"], "cartesian_positions_angstrom": [[-15.391, 4.795, -16.015], [-4.656, 4.795, -16.015], [-2.004, 1.975, -16.003], [-7.354, 1.964, -15.885], [-12.693, 1.964, -15.885], [-7.333, 4.79, -15.862], [-12.714, 4.79, -15.861], [-2.004, 4.795, -15.9], [-10.023, 4.79, -15.844], [-4.659, 1.963, -15.864], [-15.388, 1.964, -15.863], [-10.023, 1.955, -15.818], [-14.091, 0.513, -14.088], [-5.956, 0.513, -14.089], [-14.09, 3.409, -14.08], [-5.956, 3.41, -14.079], [-3.32, 0.544, -14.107], [-0.687, 0.544, -14.107], [-3.323, 3.389, -14.089], [-0.685, 3.389, -14.089], [-11.416, 0.527, -13.896], [-8.63, 0.527, -13.896], [-11.418, 3.359, -13.883], [-8.628, 3.36, -13.883], [-15.492, 4.802, -12.5], [-4.555, 4.802, -12.5], [-2.004, 1.992, -12.468], [-6.955, 1.971, -12.377], [-13.092, 1.971, -12.377], [-10.023, 1.953, -12.302], [-8.8, 4.774, -11.932], [-11.246, 4.774, -11.932], [-6.116, 1.48, -10.079], [-13.931, 1.481, -10.079], [-2.004, 1.31, -10.122], [-4.122, 5.653, -10.156], [-15.925, 5.653, -10.156], [-10.024, 1.499, -9.878], [-8.041, 5.731, -9.768], [-12.007, 5.73, -9.768], [-2.005, 2.798, -8.112], [-5.997, 2.828, -8.027], [-14.051, 2.828, -8.027], [-4.017, 4.256, -8.093], [-16.031, 4.256, -8.093], [-10.024, 2.904, -7.927], [-12.046, 4.212, -7.927], [-8.002, 4.212, -7.927], [-12.029, 0.0, -6.015], [-14.034, 1.418, -6.015], [-8.019, 0.0, -6.015], [-10.024, 1.418, -6.015], [-4.01, 0.0, -6.015], [-6.015, 1.418, -6.015], [0.0, 0.0, -6.015], [-2.005, 1.418, -6.015], [-10.024, 2.835, -4.01], [-12.029, 4.253, -4.01], [-6.015, 2.835, -4.01], [-8.019, 4.253, -4.01], [-2.005, 2.835, -4.01], [-4.01, 4.253, -4.01], [-14.034, 2.835, -4.01], [0.0, 4.253, -4.01], [-8.019, 0.0, -2.005], [-10.024, 1.418, -2.005], [-4.01, 0.0, -2.005], [-6.015, 1.418, -2.005], [0.0, 0.0, -2.005], [-2.005, 1.418, -2.005], [-12.029, 0.0, -2.005], [-14.034, 1.418, -2.005], [-6.015, 2.835, 0.0], [-8.019, 4.253, 0.0], [-2.005, 2.835, 0.0], [-4.01, 4.253, 0.0], [-14.034, 2.835, 0.0], [0.0, 4.253, 0.0], [-10.024, 2.835, 0.0], [-12.029, 4.253, 0.0], [-4.01, 0.0, 2.005], [-6.015, 1.418, 2.005], [0.0, 0.0, 2.005], [-2.005, 1.418, 2.005], [-12.029, 0.0, 2.005], [-14.034, 1.418, 2.005], [-8.019, 0.0, 2.005], [-10.024, 1.418, 2.005], [-2.005, 2.835, 4.01], [-4.01, 4.253, 4.01], [-14.034, 2.835, 4.01], [0.0, 4.253, 4.01], [-10.024, 2.835, 4.01], [-12.029, 4.253, 4.01], [-6.015, 2.835, 4.01], [-8.019, 4.253, 4.01], [0.0, 0.0, 6.015], [-2.005, 1.418, 6.015], [-12.029, 0.0, 6.015], [-14.034, 1.418, 6.015], [-8.019, 0.0, 6.015], [-10.024, 1.418, 6.015], [-4.01, 0.0, 6.015], [-6.015, 1.418, 6.015], [-4.011, 4.239, 7.979], [-16.005, 4.254, 8.029], [-8.056, 4.254, 8.029], [-12.03, 4.275, 8.082], [-6.044, 2.875, 7.959], [-1.978, 2.875, 7.959], [-10.052, 2.805, 8.073], [-14.009, 2.805, 8.073], [-4.012, 5.743, 9.894], [-1.997, 1.403, 9.89], [-6.027, 1.403, 9.889], [-8.016, 5.672, 10.038], [-0.008, 5.672, 10.038], [-12.031, 5.638, 10.172], [-10.012, 1.408, 10.138], [-14.05, 1.408, 10.138], [-2.042, 2.895, 11.758], [-5.983, 2.895, 11.757], [-4.012, 4.353, 11.87], [-7.904, 4.319, 12.087], [-0.121, 4.32, 12.088], [-12.032, 4.138, 12.153], [-9.902, 2.83, 12.178], [-14.162, 2.83, 12.178], [-2.791, 1.948, 13.937], [-5.236, 1.949, 13.936], [-4.014, 4.798, 14.305], [-7.08, 4.814, 14.387], [-0.948, 4.814, 14.387], [-12.033, 4.836, 14.488], [-14.586, 1.977, 14.516], [-9.48, 1.977, 14.516], [-2.62, 0.535, 15.891], [-5.408, 0.535, 15.891], [-2.62, 3.372, 15.903], [-5.407, 3.372, 15.903], [-13.352, 0.564, 16.104], [-10.714, 0.564, 16.103], [-15.986, 0.584, 16.091], [-10.717, 3.389, 16.124], [-13.35, 3.389, 16.124], [-8.08, 0.584, 16.091], [-15.986, 3.359, 16.102], [-8.081, 3.359, 16.102], [-4.014, 4.8, 17.827], [-14.69, 4.81, 17.877], [-9.378, 4.81, 17.877], [-4.014, 1.965, 17.854], [-12.033, 1.97, 17.915], [-6.703, 1.965, 17.872], [-1.325, 1.965, 17.873], [-1.346, 4.81, 17.896], [-6.682, 4.81, 17.896], [-12.034, 4.821, 18.018], [-14.687, 1.97, 18.029], [-9.38, 1.97, 18.029], [-13.367, 0.548, 19.955], [-10.699, 3.396, 19.952], [-2.683, 0.542, 19.84], [-0.008, 3.389, 19.904], [-8.019, 0.551, 19.905], [-5.344, 3.394, 19.836], [-16.048, 0.55, 19.905], [-13.368, 3.395, 19.952], [-5.345, 0.542, 19.841], [-2.684, 3.394, 19.836], [-10.699, 0.548, 19.955], [-8.02, 3.389, 19.904], [-14.707, 4.806, 21.858], [-12.034, 1.97, 21.863], [-4.014, 4.805, 21.8], [-1.342, 1.97, 21.805], [-9.36, 4.806, 21.858], [-6.686, 1.971, 21.805], [-14.706, 1.97, 21.856], [-12.033, 4.802, 21.887], [-4.014, 1.967, 21.776], [-1.343, 4.805, 21.807], [-9.361, 1.97, 21.856], [-6.685, 4.805, 21.807], [-13.364, 0.558, 23.826], [-10.702, 3.378, 23.822], [-2.68, 0.56, 23.711], [-0.001, 3.386, 23.758], [-8.027, 0.554, 23.758], [-5.348, 3.383, 23.709], [-16.04, 0.554, 23.758], [-13.365, 3.377, 23.822], [-5.348, 0.56, 23.711], [-2.68, 3.383, 23.709], [-10.703, 0.558, 23.826], [-8.027, 3.386, 23.758]]}}, {"contact_face": "(110)", "contact_strains_percent": [2.9, 2.9], "area_angstrom2": 68.2, "formula": "As35Ga39Ir51Ta15", "electron_barrier_eV": 0.74, "hole_barrier_eV": 0.48, "interface_energy_J_per_m2": 1.55, "rough_electron_barriers_at_the_semiconductors_upper_and_lower_faces_from_the_field_in_its_middle_eV": [1.0, 0.48], "k_mesh": [4, 4, 1], "largest_force_eV_per_angstrom": 0.05, "relaxation_settled": true, "thickest_mixed_layer_angstrom": 1.6, "contact_atoms": 66, "contact_atoms_over_3.6_angstrom_from_the_semiconductors": 40, "structure_from_the_learned_potential": {"lattice_angstrom": [[4.01, 5.671, 0.0], [-8.019, 5.671, 0.0], [-2.983, -1.383, 39.233]], "species": ["Ir", "Ir", "Ir", "Ir", "Ir", "Ir", "Ta", "Ir", "Ta", "Ir", "Ir", "Ta", "Ga", "Ir", "Ir", "Ir", "Ir", "Ir", "Ga", "As", "Ir", "Ga", "Ga", "As", "As", "As", "As", "As", "Ga", "Ga", "Ga", "Ga", "Ga", "Ga", "As", "As", "As", "Ga", "As", "Ga", "As", "Ga", "As", "Ga", "As", "Ga", "As", "Ga", "As", "Ga", "As", "Ga", "As", "Ga", "As", "Ga", "As", "Ga", "As", "Ga", "As", "Ga", "As", "Ga", "As", "Ga", "As", "Ga", "As", "Ga", "As", "Ga", "As", "Ga", "As", "Ga", "As", "Ga", "As", "As", "As", "Ga", "As", "Ga", "Ga", "Ga", "Ga", "As", "Ga", "Ga", "As", "Ga", "Ir", "Ir", "Ir", "Ir", "Ir", "Ir", "Ta", "Ta", "Ir", "Ir", "Ir", "Ta", "Ir", "Ir", "Ir", "Ir", "Ir", "Ir", "Ta", "Ta", "Ta", "Ir", "Ir", "Ir", "Ir", "Ir", "Ir", "Ir", "Ir", "Ir", "Ta", "Ta", "Ta", "Ir", "Ir", "Ir", "Ir", "Ir", "Ir", "Ir", "Ir", "Ir", "Ta", "Ta", "Ta", "Ir", "Ir", "Ir"], "cartesian_positions_angstrom": [[0.907, 2.048, -16.522], [2.264, 6.78, -16.508], [-3.12, 4.938, -16.526], [-4.455, 8.657, -16.511], [-0.422, 5.867, -16.491], [-1.757, 9.633, -16.492], [-3.724, 10.951, -15.258], [-5.144, 6.352, -15.212], [-2.443, 7.29, -15.138], [1.529, 4.342, -15.15], [0.225, 8.254, -15.132], [-1.121, 3.575, -15.079], [1.985, 6.536, -13.929], [0.474, 1.792, -13.845], [-3.105, 4.931, -13.846], [-0.473, 5.883, -13.799], [-4.436, 8.803, -13.765], [-1.738, 9.659, -13.744], [-4.655, 6.542, -12.758], [-3.582, 10.783, -12.484], [-2.057, 2.808, -12.44], [-1.853, 7.506, -12.404], [1.826, 2.995, -12.006], [-0.255, 4.324, -11.959], [-4.082, 3.96, -11.798], [1.991, 7.165, -10.29], [-5.99, 7.167, -9.993], [-2.042, 7.036, -9.995], [-4.009, 11.462, -10.051], [0.004, 5.7, -9.914], [-4.04, 5.63, -9.89], [-1.985, 2.762, -8.107], [-2.035, 8.521, -8.023], [-5.989, 8.54, -7.97], [-4.01, 9.969, -8.075], [0.003, 4.225, -7.986], [-4.001, 4.184, -7.953], [-4.01, 5.671, -6.015], [-2.005, 7.088, -6.015], [0.0, 0.0, -6.015], [-6.015, 7.088, -6.015], [0.0, 5.671, -6.015], [-2.005, 1.418, -6.015], [-2.005, 8.506, -4.01], [-4.01, 4.253, -4.01], [2.005, 2.835, -4.01], [-4.01, 9.924, -4.01], [-2.005, 2.835, -4.01], [0.0, 4.253, -4.01], [-4.01, 5.671, -2.005], [-2.005, 7.088, -2.005], [0.0, 0.0, -2.005], [-6.015, 7.088, -2.005], [0.0, 5.671, -2.005], [-2.005, 1.418, -2.005], [-2.005, 8.506, 0.0], [-4.01, 4.253, 0.0], [2.005, 2.835, 0.0], [-4.01, 9.924, 0.0], [-2.005, 2.835, 0.0], [0.0, 4.253, 0.0], [-4.01, 5.671, 2.005], [-2.005, 7.088, 2.005], [0.0, 0.0, 2.005], [-6.015, 7.088, 2.005], [0.0, 5.671, 2.005], [-2.005, 1.418, 2.005], [-2.005, 8.506, 4.01], [-4.01, 4.253, 4.01], [2.005, 2.835, 4.01], [-4.01, 9.924, 4.01], [-2.005, 2.835, 4.01], [0.0, 4.253, 4.01], [-4.01, 5.671, 6.015], [-2.005, 7.088, 6.015], [0.0, 0.0, 6.015], [-6.015, 7.088, 6.015], [0.0, 5.671, 6.015], [-2.005, 1.418, 6.015], [-4.159, 4.109, 7.895], [0.076, 4.238, 7.928], [-5.916, 8.587, 7.879], [-3.952, 9.985, 8.106], [-2.032, 2.879, 8.129], [-2.172, 8.235, 8.211], [-4.974, 4.997, 10.028], [0.793, 5.177, 10.021], [-5.91, 7.291, 9.966], [-2.771, 6.861, 10.513], [-4.119, 10.574, 10.606], [-0.073, 7.788, 10.622], [-1.257, 3.057, 10.616], [1.97, 6.344, 11.804], [-2.067, 9.187, 11.817], [0.572, 1.605, 11.813], [-3.353, 4.449, 11.848], [-0.819, 5.435, 11.849], [-4.703, 8.252, 11.834], [1.262, 3.991, 13.106], [-5.4, 5.879, 13.137], [-2.761, 6.834, 13.206], [-4.066, 10.607, 13.218], [-1.384, 3.047, 13.227], [-0.061, 7.77, 13.275], [1.943, 6.344, 14.531], [-2.072, 9.191, 14.538], [0.62, 1.63, 14.529], [-3.405, 4.467, 14.552], [-4.76, 8.251, 14.54], [-0.728, 5.403, 14.555], [-4.079, 10.609, 15.902], [-1.395, 3.043, 15.919], [-2.747, 6.833, 15.907], [-5.413, 5.887, 15.866], [1.268, 3.993, 15.859], [-0.065, 7.774, 15.932], [-4.743, 8.241, 17.27], [1.942, 6.352, 17.269], [-3.405, 4.467, 17.275], [-2.072, 9.192, 17.264], [0.605, 1.628, 17.268], [-0.731, 5.408, 17.28], [1.272, 3.991, 18.61], [-0.069, 7.778, 18.657], [-5.411, 5.883, 18.631], [-4.079, 10.608, 18.624], [-1.404, 3.047, 18.642], [-2.74, 6.832, 18.637], [0.607, 1.627, 19.99], [-0.731, 5.412, 19.999], [-2.066, 9.194, 19.991], [-4.738, 8.238, 19.996], [1.931, 6.358, 19.999], [-3.406, 4.471, 20.003], [-1.42, 3.047, 21.403], [-2.716, 6.824, 21.394], [-4.088, 10.616, 21.333], [1.26, 3.978, 21.334], [-0.088, 7.78, 21.395], [-5.409, 5.89, 21.374]]}, "structure_relaxed_in_r2scan": {"lattice_angstrom": [[4.01, 5.671, 0.0], [-8.019, 5.671, 0.0], [-2.927, -1.435, 39.205]], "species": ["Ir", "Ir", "Ir", "Ir", "Ir", "Ir", "Ta", "Ir", "Ta", "Ir", "Ir", "Ta", "Ga", "Ir", "Ir", "Ir", "Ir", "Ir", "Ga", "As", "Ir", "Ga", "Ga", "As", "As", "As", "As", "As", "Ga", "Ga", "Ga", "Ga", "Ga", "Ga", "As", "As", "As", "Ga", "As", "Ga", "As", "Ga", "As", "Ga", "As", "Ga", "As", "Ga", "As", "Ga", "As", "Ga", "As", "Ga", "As", "Ga", "As", "Ga", "As", "Ga", "As", "Ga", "As", "Ga", "As", "Ga", "As", "Ga", "As", "Ga", "As", "Ga", "As", "Ga", "As", "Ga", "As", "Ga", "As", "As", "As", "Ga", "As", "Ga", "Ga", "Ga", "Ga", "As", "Ga", "Ga", "As", "Ga", "Ir", "Ir", "Ir", "Ir", "Ir", "Ir", "Ta", "Ta", "Ir", "Ir", "Ir", "Ta", "Ir", "Ir", "Ir", "Ir", "Ir", "Ir", "Ta", "Ta", "Ta", "Ir", "Ir", "Ir", "Ir", "Ir", "Ir", "Ir", "Ir", "Ir", "Ta", "Ta", "Ta", "Ir", "Ir", "Ir", "Ir", "Ir", "Ir", "Ir", "Ir", "Ir", "Ta", "Ta", "Ta", "Ir", "Ir", "Ir"], "cartesian_positions_angstrom": [[0.821, 2.108, -16.497], [2.185, 6.843, -16.536], [-3.191, 5.009, -16.528], [-4.52, 8.744, -16.491], [-0.502, 5.9, -16.515], [-1.854, 9.702, -16.474], [-3.755, 11.074, -15.239], [-5.204, 6.436, -15.147], [-2.455, 7.349, -15.145], [1.438, 4.397, -15.199], [0.123, 8.286, -15.197], [-1.187, 3.621, -15.124], [1.943, 6.608, -14.006], [0.489, 1.997, -13.768], [-3.172, 4.908, -13.893], [-0.477, 5.887, -13.84], [-4.549, 8.93, -13.772], [-1.792, 9.713, -13.738], [-4.001, 6.85, -12.749], [-3.584, 10.891, -12.525], [-2.23, 2.774, -12.399], [-1.305, 7.62, -12.378], [1.944, 2.77, -11.915], [-0.31, 4.166, -12.158], [-4.143, 4.184, -11.799], [1.952, 7.129, -10.289], [-6.014, 7.154, -9.86], [-1.972, 6.997, -10.042], [-4.03, 11.455, -10.083], [0.054, 5.552, -9.99], [-4.038, 5.687, -9.826], [-2.005, 2.717, -8.124], [-2.011, 8.481, -8.047], [-5.992, 8.583, -7.914], [-3.985, 9.962, -8.089], [-0.024, 4.198, -7.979], [-3.992, 4.181, -7.948], [-4.01, 5.671, -6.015], [-2.005, 7.088, -6.015], [0.0, 0.0, -6.015], [-6.015, 7.088, -6.015], [0.0, 5.671, -6.015], [-2.005, 1.418, -6.015], [-2.005, 8.506, -4.01], [-4.01, 4.253, -4.01], [2.005, 2.835, -4.01], [-4.01, 9.924, -4.01], [-2.005, 2.835, -4.01], [0.0, 4.253, -4.01], [-4.01, 5.671, -2.005], [-2.005, 7.088, -2.005], [0.0, 0.0, -2.005], [-6.015, 7.088, -2.005], [0.0, 5.671, -2.005], [-2.005, 1.418, -2.005], [-2.005, 8.506, 0.0], [-4.01, 4.253, 0.0], [2.005, 2.835, 0.0], [-4.01, 9.924, 0.0], [-2.005, 2.835, 0.0], [0.0, 4.253, 0.0], [-4.01, 5.671, 2.005], [-2.005, 7.088, 2.005], [0.0, 0.0, 2.005], [-6.015, 7.088, 2.005], [0.0, 5.671, 2.005], [-2.005, 1.418, 2.005], [-2.005, 8.506, 4.01], [-4.01, 4.253, 4.01], [2.005, 2.835, 4.01], [-4.01, 9.924, 4.01], [-2.005, 2.835, 4.01], [0.0, 4.253, 4.01], [-4.01, 5.671, 6.015], [-2.005, 7.088, 6.015], [0.0, 0.0, 6.015], [-6.015, 7.088, 6.015], [0.0, 5.671, 6.015], [-2.005, 1.418, 6.015], [-4.186, 4.088, 7.896], [0.078, 4.236, 7.93], [-5.924, 8.581, 7.874], [-3.97, 9.996, 8.093], [-2.041, 2.862, 8.138], [-2.215, 8.203, 8.221], [-4.966, 5.018, 10.028], [0.804, 5.068, 10.072], [-5.93, 7.273, 9.942], [-2.762, 6.927, 10.53], [-4.112, 10.565, 10.598], [-0.029, 7.724, 10.61], [-1.302, 3.054, 10.671], [1.947, 6.34, 11.817], [-2.09, 9.246, 11.832], [0.562, 1.657, 11.81], [-3.378, 4.447, 11.867], [-0.817, 5.461, 11.866], [-4.774, 8.273, 11.835], [1.247, 4.0, 13.163], [-5.41, 5.882, 13.19], [-2.791, 6.86, 13.208], [-4.078, 10.635, 13.217], [-1.408, 3.06, 13.258], [-0.088, 7.802, 13.268], [1.899, 6.352, 14.542], [-2.065, 9.213, 14.556], [0.613, 1.651, 14.536], [-3.447, 4.478, 14.56], [-4.783, 8.255, 14.553], [-0.733, 5.437, 14.558], [-4.093, 10.627, 15.884], [-1.414, 3.061, 15.913], [-2.762, 6.846, 15.889], [-5.431, 5.909, 15.89], [1.253, 4.004, 15.879], [-0.079, 7.786, 15.936], [-4.764, 8.271, 17.266], [1.929, 6.368, 17.259], [-3.422, 4.487, 17.265], [-2.09, 9.209, 17.258], [0.579, 1.634, 17.265], [-0.75, 5.425, 17.269], [1.256, 4.003, 18.612], [-0.084, 7.79, 18.638], [-5.425, 5.904, 18.628], [-4.096, 10.624, 18.629], [-1.423, 3.059, 18.625], [-2.761, 6.847, 18.615], [0.602, 1.64, 19.975], [-0.748, 5.43, 19.962], [-2.074, 9.219, 19.964], [-4.766, 8.257, 19.977], [1.906, 6.367, 19.972], [-3.444, 4.481, 19.972], [-1.418, 3.053, 21.366], [-2.734, 6.848, 21.358], [-4.106, 10.638, 21.367], [1.243, 3.992, 21.329], [-0.106, 7.78, 21.365], [-5.427, 5.903, 21.361]]}}], "notes_on_the_results": {"notes": ["in 1 of its 4 cells the two crystals have mixed, so the interface isn't abrupt: the barrier there is that of the mixed layer found, and not of the contact's own crystal and face, and the interface energy includes the heat of that reaction, as far as this thin cell and short search let it go", "the search could add or remove atoms at the chemical potentials given, as if from a reservoir, and the interface energy includes what that gained; had the two crystals been their only source, with pure elements left over, the same cells would give 1.79 J/m², or less if those elements reacted in turn", "the calculated gap is 0.2 to 0.4 eV narrower than the measured one"]}, "run_times": ["structure search with the learned potential PET-MAD, 4 runs (98 to 204 atoms): 584 to 883 s each on 16 vCPUs (AMD EPYC, Intel Xeon).", "r²SCAN relaxation in our DFT code, 2 runs (196 to 204 atoms): 292 to 338 s each on 60 vCPUs (AMD EPYC).", "r²SCAN single point in our DFT code (204 atoms): 718 s on 60 vCPUs (AMD EPYC).", "r²SCAN relaxation in our DFT code, 2 runs (98 to 140 atoms): 82 to 399 s each on 16 vCPUs (AMD EPYC).", "r²SCAN single point in our DFT code (98 atoms): 153 s on 16 vCPUs (Intel Xeon).", "r²SCAN single point in our DFT code, 2 runs (140 to 196 atoms): 165 to 244 s each on 60 vCPUs (AMD EPYC)."]}